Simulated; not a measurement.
{"film": "amorphous In–Ga oxide (In:Ga = 1:2)", "defect": "one added H", "method": "Plane-wave PAW DFT in VASP 6.6.1, with the potentials In_d, Ga_d_GW, Zn, O and H, at 450 eV, in a periodic amorphous cell of about 72 metal atoms, made self-consistent at the one k-point (¼, ¼, ¼). Each run begins with a rough one in PBEsol, which in a charged cell gives a BRMIX warning, as it starts from neutral atoms. Every run is a single point at a structure that r²SCAN relaxed in our DFT code, in a cell that a learned potential had quenched. A defect's structure is a minimum from a search about one site. It needn't be the lowest there, nor its charge the stable one. The cell has one defect for about 100 O, and a uniform background cancels any charge. Its O are matched to the perfect film's by the least movement, which also names any vacant site, and a distance from the defect is from the nearest of that site and its H. r²SCAN and LAK are meta-GGAs, and HSE06 is a screened hybrid. A quadrupole coupling, as NMR sees it, is C_Q = eQV_zz/h, where V_zz is the largest principal value in size of the electric field gradient at the nucleus, with the atoms at rest and no spin. η is that tensor's asymmetry, from 0 to 1, and near 1 the sign of C_Q means little. Q is 2.85783 for ²H, −25.58 for ¹⁷O, 772 for ¹¹⁵In, 107 for ⁷¹Ga and 122 for ⁶⁷Zn, in mb (Pyykkö, Mol. Phys. 116, 1328, 2018), the last good to 8%. The cores are frozen, so their polarisation is left out. The atoms described are any H, any hydroxyl's O, the nearest metal to any H on metal and, where electrons are trapped, the nearby metal or pair of metals whose spheres gain most s electrons in r²SCAN. Beside an H, those must also match the metals that hold the electrons in our DFT code. If that leaves no O or no metal, the most changed one is added, which is that within 4 Å whose 1s level the defect moves most, up or down. In, Ga and Zn count as bonded to O within 2.65, 2.35 and 2.5 Å, and to H within 2.45, 2.2 and 2.25, and H to O within 1.3.", "film's_making": "The film is modelled by 8 cubic, periodic and stoichiometric cells of 180 atoms, with no surface and no hydrogen of their own. A learned potential cooled each from a melt, at 10 K/ps from 1,900 to 700 K, at no pressure. r²SCAN relaxed the cells to zero pressure, though a cube keeps a shear stress of about 1 GPa, and aged them: it put a vacancy (neutral, and +2) or a proton at each O, or a hydride beside each metal atom, relaxed, undid that and relaxed again, and kept any form that was over 0.04 eV lower with no O–O or metal–metal bond. A wider search can still find lower ones. A sputtered or ALD film isn't made so, and its structure may differ.", "known_errors": "Against PySCF's r²SCAN with all electrons in 11 small molecules, the gradients at In, Ga and Zn were on average 10 to 12% too small with the usual potentials, and 2 to 4% with semicore ones, which free the next s and p shells. With either they were about 4% too small at O, and 3% too large at H. In four cells of amorphous InGaZnO₄, semicore potentials raised In's by 10%, Ga's by 9% and Zn's by 4%. No value here is corrected for that. In five defects' cells with the usual potentials, a cutoff of 600 eV or four k-points moved an element's in r²SCAN by under 1% on average. No larger cell was tried, and no second code has repeated a film.", "lab_check": "Against seven measured couplings of Zn, Ga and O in crystalline oxides and hydroxides, r²SCAN's median miss was 20%, which misses our bar of 15%, LAK's 20% and HSE06's 18%. r²SCAN's were 20 to 26% too small at three Ga, 43% at the one Zn, and up to 17% too large at three O. With semicore potentials, which we tried afterwards, its median miss was 18%. We found none at In or H, or in a film.", "series": "Quadrupole couplings: added H atoms in amorphous In–Ga oxide (In:Ga = 1:2)", "cell": {"name": "cell 3, site 121", "atoms_with_no_defect": "In24 Ga48 O108", "side_Å": 12.97, "film's_density_g/cm³": 5.82}, "charge": "−1", "hydrogen_is": "H on metal", "atoms_within_4_Å_of_the_defect_or_described_below,_by_their_numbers_in_this_cell,_xyz_in_Å": "H 180: 0.00 0.00 0.00; In 18: -0.83 -1.32 0.93; Ga 44: -0.99 1.23 -1.04; O 141: -0.42 2.41 0.26; O 117: 0.31 0.87 -2.32; O 114: -0.20 0.27 2.59; Ga 33: 1.59 0.04 2.08; O 165: -2.40 0.07 -1.17; O 145: -0.90 -2.36 -0.92; In 21: 2.05 1.32 -1.20; O 97: 2.59 0.64 0.72; O 158: 1.23 -1.75 1.87; O 121: -2.77 -0.67 1.42; O 122: 2.46 -0.60 -1.99; Ga 38: -1.94 -1.47 -2.15; In 16: -0.80 2.27 2.34; Ga 69: 1.00 -0.86 -3.26; Ga 49: 2.65 -2.35 -1.42; O 94: -1.38 -2.82 2.28; O 152: -1.64 2.88 -2.02; Ga 50: -3.90 0.04 0.13; O 82: 1.68 -3.53 -0.25; O 172: -0.91 -1.14 -3.67", "about_this_form": ["This form came from a search for H on metal, which usually isn't the lowest at this charge: in r²SCAN a hydroxyl beside a metal–metal bond is often lower."], "nuclei": [{"nucleus": "²H of atom 180", "is": "an H on metal", "neighbours_(and_how_many_O_each_metal_has)": "In at 1.81 Å (5 O), Ga at 1.89 Å (4 O); nearest O at 2.46 and 2.49 Å", "C_Q_MHz": {"r²SCAN": 0.051, "LAK": 0.053, "HSE06": 0.053}, "η": {"r²SCAN": 0.48, "LAK": 0.48, "HSE06": 0.51}}, {"nucleus": "¹⁷O of atom 165", "is": "the most changed O within 4 Å", "neighbours_(and_how_many_O_each_metal_has)": "Ga at 1.83 Å (4 O), Ga at 1.89 Å (4 O), Ga at 1.99 Å (5 O)", "from_the_defect_Å": 2.67, "in_the_perfect_film": "Ga at 1.82 Å (4 O), Ga at 1.91 Å (4 O), Ga at 2.02 Å (5 O)", "moved_from_there_Å": 0.31, "in_the_perfect_film_in_r²SCAN": {"C_Q_MHz": 4.86, "η": 0.47}, "C_Q_MHz": {"r²SCAN": 6.25, "LAK": 5.94, "HSE06": 6.38}, "η": {"r²SCAN": 0.36, "LAK": 0.39, "HSE06": 0.34}}, {"nucleus": "¹¹⁵In of atom 18", "is": "the nearest metal to an H on metal", "neighbours": "O at 2.09, 2.10, 2.13, 2.30 and 2.38 Å; H at 1.81 Å; nearest metal Ga at 3.00 Å", "from_the_defect_Å": 1.81, "in_the_perfect_film": "O at 2.06, 2.08, 2.09, 2.12 and 2.32 Å; nearest metal Ga at 3.07 Å", "moved_from_there_Å": 0.17, "in_the_perfect_film_in_r²SCAN": {"C_Q_MHz": -130, "η": 0.89}, "C_Q_MHz": {"r²SCAN": -283, "LAK": -281, "HSE06": -296}, "η": {"r²SCAN": 0.35, "LAK": 0.35, "HSE06": 0.34}}], "other_atoms_within_4_Å": {"columns": "the atom (and its neighbours), its distance from the defect in Å, C_Q in MHz in the perfect film in r²SCAN, the same here in r²SCAN, LAK and HSE06, and η here in r²SCAN", "rows": ["Ga 44 (4 O and 1 H, was 4 O) 1.89 17.5 20.5 20.7 21.8 0.69", "O 141 (In2Ga) 2.46 4.35 4.37 4.05 4.61 0.40", "O 117 (InGa2) 2.49 4.44 4.23 4.03 4.39 0.53", "O 114 (In2Ga2, was In2Ga) 2.61 4.34 3.07 2.92 3.15 0.67", "Ga 33 (4 O) 2.62 -18.4 21.7 21.7 22.3 0.83", "O 145 (InGa2) 2.69 5.30 5.28 4.94 5.53 0.39", "In 21 (5 O, was 6 O) 2.72 272 261 257 272 0.60", "O 97 (In2Ga) 2.76 6.37 6.70 6.32 6.91 0.25", "O 158 (In2Ga2) 2.84 1.78 1.84 1.70 1.97 0.58", "O 121 (InGa2) 3.18 4.32 4.78 4.42 5.03 0.40", "O 122 (InGa2) 3.22 4.30 4.03 3.73 4.24 0.80", "Ga 38 (4 O) 3.25 -14.4 -9.9 -9.8 -10.2 0.81", "In 16 (6 O) 3.36 -262 -236 -235 -248 0.83", "Ga 69 (5 O) 3.52 -12.6 -10.8 -10.7 -11.1 0.44", "Ga 49 (5 O) 3.82 24.6 24.4 24.4 25.3 0.71", "O 94 (In2Ga) 3.88 6.11 6.24 5.87 6.45 0.59", "O 152 (InGa3) 3.88 2.62 2.27 2.15 2.35 0.71", "Ga 50 (5 O) 3.90 26.3 -23.8 -24.0 -24.8 0.89", "O 82 (InGa3) 3.91 1.45 1.43 1.39 1.42 0.46", "O 172 (Ga3) 3.95 6.13 6.11 5.79 6.28 0.20"]}, "run_times": ["r²SCAN ground state, with core levels and field gradients, in VASP, 2 runs (180 to 181 atoms): 965 to 1,068 s each on 16 vCPUs (AMD EPYC, Intel Xeon).", "LAK ground state, with core levels and field gradients, in VASP (181 atoms): 1,326 s on 16 vCPUs (Intel Xeon).", "HSE06 ground state, with core levels and field gradients, in VASP (181 atoms): 3,421 s on 16 vCPUs (Intel Xeon)."]}